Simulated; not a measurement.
{"formula": "TiCuSn4", "space_group": "P4/mcc", "property": "relaxed structure and formation energy", "method": {"name": "r²SCAN", "program": "dft", "known_error": "On alloys and other crystals with few anions or none in our tests, it missed measured formation enthalpies by 0.05 eV per atom and volumes by 1.5% on average. Its competing phases and elements may have used any of our builds. Put on one zero, their energies agreed within 0.13 meV per atom in nine of ten, but about one magnetic run in fifty ended in another state."}, "notes": ["A learned potential took the relaxation's first steps, and DFT finished it. No distortion of lower symmetry was looked for, except any that an order of spins or orbitals brings, so the crystal may be unstable against one.", "The values with spin–orbit coupling rest on a further run, with no atom moved and the spins started along c. All the others leave it out.", "The hull is built from a list of measured and predicted phases of these elements, in the same method. Most of those were relaxed by a learned potential and then loosely by DFT, which in a few left the potential's cell as it was.", "In our tests the cohesive energies of 22 transition metals missed by 0.4 eV per atom on average, and a compound carries its elements' errors in proportion.", "The states at the Fermi level are averaged over about 0.1 eV.", "The formation energy is relative to ω-Ti (lower in r²SCAN than its usual form), fcc Cu and grey Sn.", "Our list of phases has no other structure of this formula, so none was compared.", "r²SCAN puts grey tin, the reference for Sn, about 0.1 eV per atom too far below white tin, the metal (against the real difference in Mehl et al., arXiv:2010.07168). So a metal's formation energy can be about 0.1 eV too high for each Sn atom, as our fit to measured intermetallics also finds, with a wide scatter. That changes its energy above the hull only where elemental Sn is a competing phase.", "r²SCAN can give a metal moments that are too large, or that the real one lacks, and can choose the wrong order."], "values": {"formation_energy_eV_per_atom": 0.021, "energy_above_hull_meV_per_atom": 147, "cohesive_energy_eV_per_atom": 3.58, "band_gap_eV": 0.0, "states_at_fermi_level_per_eV_per_atom": 0.46, "unenhanced_sommerfeld_coefficient_mJ_per_K2_per_mol_of_atoms": 1.08, "density_g_per_cm3": 7.64, "volume_Å3_per_atom": 21.25, "magnetic_order": "ferromagnetic", "kind_of_order_is_decided_in_this_method": true, "net_moment_μB_per_formula_unit": 1.17, "formation_energy_with_spin_orbit_eV_per_atom": 0.024, "band_gap_with_spin_orbit_eV": 0.0, "states_at_fermi_level_with_spin_orbit_per_eV_per_atom": 0.44, "dimensions_of_bonding": 3, "is_polar": false, "nearest_neighbours_Å": {"Cu–Cu": 2.76, "Ti–Ti": 2.76, "Cu–Sn": 2.88}, "neighbours": {"Ti": "2 Ti at 2.76 Å and 8 Sn at 2.93 Å", "Cu": "2 Cu at 2.76 Å and 8 Sn at 2.88 Å", "Sn": "2 Cu at 2.88 Å, 2 Ti at 2.93 Å and 11 Sn at 3.07 to 3.65 Å"}, "lowest_mixture_of_other_formulas": [{"formula": "Ti2Sn3", "space_group": "Cmce", "share_of_atoms": 0.417, "formation_energy_eV_per_atom": -0.303, "structure_is_from": "the Materials Project"}, {"formula": "Sn", "share_of_atoms": 0.417}, {"formula": "Cu", "share_of_atoms": 0.167}], "energy_above_that_mixture_meV_per_atom": 147}, "structure": {"cell": {"a": 6.799, "c": 5.516}, "sites": [["Ti", "2a", 0, 0, 0.25], ["Cu", "2c", 0.5, 0.5, 0.25], ["Sn", "8m", 0.1623, 0.3432, 0]], "relaxed_in": "r²SCAN", "before_relaxation": {"source": "a calculated one from the Alexandria database", "space_group": "P4/mcc", "cell": {"a": 6.883, "c": 5.481}, "sites": [["Ti", "2a", 0, 0, 0.25], ["Cu", "2c", 0.5, 0.5, 0.25], ["Sn", "8m", 0.1604, 0.3424, 0]]}}, "run_times": {"relaxation_and_ground_state": ["The learned potential PET-MAD, first guess at the structure, which DFT may not use (12 atoms): 13 s on 4 vCPUs (AMD EPYC).", "r²SCAN single point, 4 runs (12 atoms): from 11 s (128 k-points, light settings) to 35 s (48 k-points, spin-polarised) on 4 vCPUs (Intel Xeon), summing to 98 s.", "r²SCAN single point, 12 runs (spin-polarised): from 11 s (12 atoms, 384 k-points) to 7.0 min (48 atoms, 96 k-points) on 16 vCPUs, summing to 11 min.", "r²SCAN relaxation, 6 runs (spin-polarised): from 17 s (12 atoms, 144 k-points, 4 steps) to 5.3 min (48 atoms, 96 k-points, 4 steps) on 16 vCPUs, summing to 8.2 min.", "r²SCAN single point with band energies (12 atoms, 384 k-points, bands at 108 k-points, spin-polarised): 23 s on 16 vCPUs (AMD EPYC).", "r²SCAN single point with density of states (12 atoms, 108 k-points, 864-point k-mesh for the density of states, spin-polarised): 15 s on 16 vCPUs (AMD EPYC).", "r²SCAN+SOC single point with density of states (12 atoms, 108 k-points, 864-point k-mesh for the density of states): 38 s on 16 vCPUs (AMD EPYC).", "Together these used 5.7 vCPU-hours."]}}